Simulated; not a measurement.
{"formula": "Mg3MoN4", "space_group": "C2/m", "property": "Seebeck coefficient against doping and temperature", "of": {"carriers": "holes"}, "method": {"name": "Boltzmann equation at a constant relaxation time, on r²SCAN's bands with spin–orbit coupling", "program": "The DFT code and BoltzTraP2 26.3.1", "known_error": "In our only tests with gaps over 1 eV in r²SCAN, on three oxides and TiCoSb, whose gaps reach 2.2 eV, it fell short of all 14 measured coefficients, typically by a third."}, "notes": ["BoltzTraP2 interpolated the bands from 194 k-points that symmetry leaves distinct, and misses further points near the edges by about 1 meV.", "Each mass is that of one parabolic band with as many holes and the same conductivity or Seebeck coefficient.", "The values without an axis are for grains of all orientations side by side. In so low a symmetry the axes are the conductivity's principal ones, which are found anew at each doping and temperature.", "While one sign of carrier conducts, the coefficient depends on how the relaxation time changes with energy, and not on its length. The second set of values has scattering in proportion to the density of states, which in doped crystals missed measurements by more, nearly always falling short, and sometimes had the wrong sign.", "The highest power factor is sought among the dopings of 10¹⁷ to 10²¹ per cm³ that give the coefficient the carriers' own sign, and leave the Fermi level within 0.5 eV of the gap.", "Doping only moves the Fermi level in the static crystal's bands, which is crude at 10²¹ per cm³. Phonon drag and polarons are left out, and whether the crystal can be so doped or so heated isn't calculated.", "The remaining notes are on the crystal's structure and ground state.", "The gap in r²SCAN is typically 20 to 30% too narrow, by our tests."], "caution": "The crystal's structure or ground state is in some doubt; see the notes after the results.", "values": {"net_doping_per_cm3": [1e+18, 1e+19, 1e+20, 1e+21], "seebeck_coefficient_microvolt_per_K": {"300 K": [501, 306, 130, 35], "600 K": [595, 398, 209, 74], "900 K": [657, 460, 267, 114]}, "seebeck_coefficient_with_scattering_by_density_of_states_microvolt_per_K": {"300 K": [448, 254, 88, -3], "600 K": [536, 339, 151, 6], "900 K": [588, 390, 197, 30]}, "seebeck_coefficient_by_axis_microvolt_per_K": {"best conducting": {"300 K": [500, 304, 129, 37], "600 K": [594, 397, 208, 78], "900 K": [658, 461, 269, 117]}, "second": {"300 K": [500, 305, 128, 26], "600 K": [590, 392, 202, 55], "900 K": [644, 446, 253, 90]}, "third": {"300 K": [508, 312, 137, 44], "600 K": [608, 410, 222, 94], "900 K": [678, 480, 288, 138]}}, "conductivity_over_relaxation_time_1e18_per_ohm_m_s": {"300 K": [0.029, 0.29, 2.7, 19], "600 K": [0.026, 0.26, 2.5, 18], "900 K": [0.022, 0.22, 2.1, 15]}, "conductivity_over_relaxation_time_by_axis_1e18_per_ohm_m_s": {"best conducting": {"300 K": [0.045, 0.45, 4.3, 31], "600 K": [0.04, 0.4, 3.8, 28], "900 K": [0.034, 0.34, 3.3, 25]}, "second": {"300 K": [0.029, 0.28, 2.7, 17], "600 K": [0.025, 0.25, 2.4, 15], "900 K": [0.02, 0.2, 1.9, 13]}, "third": {"300 K": [0.012, 0.12, 1.2, 10], "600 K": [0.012, 0.12, 1.2, 9.9], "900 K": [0.011, 0.11, 1.1, 8.9]}}, "fermi_level_below_the_valence_band_top_eV": {"300 K": [-0.09, -0.02, 0.06, 0.28], "600 K": [-0.23, -0.11, 0.03, 0.25], "900 K": [-0.4, -0.22, -0.04, 0.22]}, "conductivity_mass_in_electron_masses": {"300 K": [0.98, 0.99, 1.0, 1.5], "600 K": [1.1, 1.1, 1.1, 1.6], "900 K": [1.3, 1.3, 1.4, 1.8]}, "seebeck_mass_in_electron_masses": {"300 K": [1.1, 1.1, 1.1, 1.2], "600 K": [1.1, 1.1, 1.1, 1.3], "900 K": [1.2, 1.2, 1.2, 1.4]}, "highest_power_factor_over_relaxation_time_1e10_W_per_m_K2_s": {"300 K": 4.6, "600 K": 12, "900 K": 21}, "doping_at_that_power_factor_per_cm3": {"300 K": 9e+19, "600 K": 3e+20, "900 K": 6e+20}, "seebeck_coefficient_at_that_power_factor_microvolt_per_K": {"300 K": 137, "600 K": 143, "900 K": 144}, "gap_of_these_bands_eV": 2.04}, "structure": {"cell": {"a": 9.08, "b": 7.12, "c": 6.028, "beta": 90.48}, "sites": [["Mg", "4i", 0.1138, 0, 0.3238], ["Mg", "8j", 0.1175, 0.2678, 0.8317], ["Mo", "4i", 0.3316, 0, 0.6696], ["N", "4i", 0.1247, 0, 0.682], ["N", "4i", 0.3568, 0, 0.3663], ["N", "8j", 0.1234, 0.2755, 0.18]], "relaxed_in": "r²SCAN", "starting_structure": "a calculated one from the Materials Project"}, "ground_state": {"method": "r²SCAN", "program": "dft", "energy_above_hull_meV_per_atom": 30, "magnetic_order": "none"}, "notes_on_the_results": {"notes": ["The bands have a gap of 2.04 eV, against a gap of 2.04 eV without spin–orbit coupling.", "Within 0.3 eV of their top, the valence bands have maxima at Γ (one valley).", "The remaining notes are on the crystal's structure and ground state.", "The crystal lies 30 meV per atom above another structure of this formula, one from the Materials Project in space group Pmn2_1."]}, "run_times": {"this_property": ["r²SCAN+SOC single point with band energies, 3 runs (16 atoms, 48 k-points): from 8 s (bands at 24 k-points) to 26 s (bands at 151 k-points) on 16 vCPUs (AMD EPYC), summing to 55 s.", "BoltzTraP2, band interpolation and Boltzmann transport (16 atoms, 9 bands, 194 irreducible k-points): 5 s on 4 vCPUs (Intel Xeon).", "BoltzTraP2, band interpolation and search for valleys (16 atoms, 9 bands, 194 irreducible k-points): 3 s on 4 vCPUs (Intel Xeon).", "Together these used 15 vCPU-minutes."]}}